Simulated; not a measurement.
{"material": "amorphous SiO₂/largely crystalline HfO₂ with an oxide layer of 50% Pa and 50% Ti, at 3.6×10¹⁴ cations/cm²", "family": "thinner and thicker dipole layers between amorphous silica and largely crystalline hafnia", "design": {"dopant": "Pa", "codopant": "Ti", "share": 50, "cations": 4}, "added_cations_1e14_per_cm2": {"Pa": 1.81, "Ti": 1.81}, "method": "Learned potentials made this structure. NEP89 quenched the two films, and PET-MAD relaxed them, and then, with every mass set to 25 u, melted the middle of the stack at 5000 K, held it at 3200 K for 4.5 ps, cooled it to 1400 K in 9 ps and then to 100 K, and relaxed it. r²SCAN at 500 eV (PAW, Γ point, dipole correction) then relaxed it for up to 12 steps, towards 0.12 eV/Å. Atoms tagged 0 stayed where the potentials put them, and those tagged 2 moved as one body. The undoped stacks' and crystalline oxides' values were calculated beforehand in the DFT code, with the same PAW files. A threshold shift is the vacuum step of a blank, which is the same stack with a layer of HfO₂, less this stack's. The blank's layer has as many cations as this one. What HSE06 adds to the blank is taken from a blank with eight. No cell was tested for whether bonds still join the silica to the hafnia.", "check_against_measurements": "At this dose the method failed its check. With La, Al and Y, mean shifts from the blank were 0.165 V off, where predicting no shift gives 0.166, though the three came out in the measured order. From the stack with no layer, which wasn't the check's zero, they were 0.05 V off. The measured values were interpolated or scaled from other doses, and the other elements and quantities are unchecked at this one. No measured shift was compared for Pa. Measured with Ti alone, in other stacks: about +0.25 V for 1 nm of its oxide (Maeng et al., Applied Physics Letters 96, 082905, 2010).", "limits": "There is no silicon channel, gate metal or fixed charge, and the layer was put at the interface by hand. The potentials have no explicit long-range electrostatics. PET-MAD's energies favour large dipoles more than r²SCAN's do, so it probably exaggerates differences between layers. The slab's free faces can set its gap. The melt's height is fixed by an assumed volume for each oxide, which the added thickness mostly repeats.", "note": "This is one small glass. Its step scatters from glass to glass by 0.6 to 1.2 V, depending on the layer, so only the mean of many is a prediction. A state's shares are as the DFT code divides it among the atoms, and another division would give other shares.", "zero_of_the_shifts": "The blank only adds HfO₂ to HfO₂, which should shift nothing, yet its vacuum step lies 0.21 ± 0.05 V from that of the stack with no layer, for an unknown cause. So the zero of these shifts is unsure by about that much, and those from the blank were mostly more negative than the measured ones. This layer's mean shift is negative from the blank and positive from the stack with no layer, so the calculation doesn't show which way it moves a threshold.", "threshold_shift_of_all_cells_V": {"mean": -0.113, "standard_error": 0.058, "cells": 128, "mean_from_the_stack_with_no_layer": 0.1}, "r2SCAN": {"vacuum_step_hafnia_less_silica_eV": -1.601, "slab_gap_eV": 2.854, "highest_filled_state_shares": {"Si": 0.0, "O": 0.93, "Hf": 0.04, "Ti": 0.01, "Pa": 0.01}, "lowest_empty_state_shares": {"Si": 0.0, "O": 0.1, "Hf": 0.01, "Ti": 0.02, "Pa": 0.87}, "threshold_shift_V": 0.449, "largest_force_left_eV_per_angstrom": 0.077, "dopants": {"Pa": {"effective_coordination_number": 4.52, "oxygen_bond_angstrom": 2.156, "share_of_its_oxygens_on_Si": 0.22, "share_of_its_oxygens_on_Hf": 0.67}, "Ti": {"effective_coordination_number": 4.08, "oxygen_bond_angstrom": 1.852, "share_of_its_oxygens_on_Si": 0.25, "share_of_its_oxygens_on_Hf": 0.62}}, "Si_O_Si_bridges": 40, "oxygens_on_one_Si": 16, "O_O_bonds": 0}, "structure_from_the_learned_potentials": {"cell_angstrom": [10.5, 10.5, 28.0], "elements": "Si O O O O Si O Si O O O O O O O O Si O O O O Si Si O Si Si Si Si O O O O O O O O O Si O O O Si Si O O O Si O Si Si Si Si O O Si O O O O O O O Si Si O O Si Si O Si O O Hf O O O Hf O O Hf O Hf Hf Hf O O O Hf Hf Hf O O O O O O O O O O O Hf O Hf Hf O O O Hf Hf O Hf O Hf O O O O O Hf Hf O O O O O Hf O O O O Hf Hf O Hf O O O O O O O Hf Hf O O O O Ti O Ti Pa O O Pa O O", "tags": "1111100110011010000000000111011101111111110010011001101101101011000000012121111111212112121212121221222211211111112122222122211122122111222212221111111111111", "positions_angstrom": [[1.256, 9.372, 11.35], [6.585, 4.438, 11.686], [7.565, 9.863, 12.556], [1.224, 7.807, 11.019], [4.282, 0.43, 10.279], [8.188, 0.898, 6.794], [1.486, 5.811, 5.145], [4.856, 1.846, 10.909], [1.056, 5.382, 12.299], [5.612, 6.841, 7.142], [10.018, 4.666, 8.404], [8.135, 3.301, 9.78], [4.889, 3.112, 15.814], [2.063, 1.444, 7.765], [8.76, 9.124, 10.265], [3.98, 1.221, 5.816], [5.26, 0.381, 6.387], [0.76, 6.857, 7.46], [5.217, 0.581, 7.988], [10.128, 4.132, 5.898], [8.543, 2.496, 7.121], [6.962, 6.324, 7.94], [1.515, 7.2, 6.054], [6.756, 0.891, 5.982], [4.861, 9.972, 9.096], [1.818, 6.294, 11.193], [9.402, 2.432, 10.339], [6.165, 2.954, 16.802], [9.312, 0.175, 5.82], [5.533, 2.9, 9.859], [10.239, 3.333, 11.372], [3.344, 6.403, 11.725], [3.102, 7.544, 6.268], [10.268, 9.756, 12.12], [3.608, 2.57, 11.643], [2.141, 9.79, 12.612], [6.234, 9.358, 9.698], [2.359, 2.631, 17.907], [1.415, 10.303, 10.021], [10.385, 1.771, 9.198], [6.526, 5.388, 9.222], [3.076, 2.239, 13.136], [1.259, 4.335, 5.858], [4.125, 8.691, 8.403], [1.633, 5.645, 9.72], [7.865, 5.227, 7.075], [2.407, 1.551, 6.135], [8.968, 5.343, 12.536], [10.298, 4.398, 12.615], [0.943, 5.465, 8.281], [9.067, 4.085, 7.153], [7.699, 9.153, 9.062], [3.008, 1.253, 17.358], [0.387, 9.993, 7.684], [8.751, 10.115, 11.532], [5.75, 2.522, 18.335], [1.448, 0.438, 5.439], [3.968, 1.04, 13.778], [3.163, 3.614, 14.028], [7.754, 7.709, 8.373], [8.763, 1.17, 11.127], [8.077, 10.421, 8.139], [6.703, 4.026, 10.124], [3.582, 4.02, 15.532], [0.643, 8.482, 5.501], [5.111, 9.277, 6.063], [0.287, 9.986, 6.061], [4.492, 8.036, 6.946], [2.027, 2.975, 5.401], [0.948, 0.635, 8.685], [1.867, 4.512, 7.361], [5.784, 9.953, 18.223], [8.438, 9.716, 21.317], [2.54, 3.794, 16.773], [4.558, 9.709, 22.803], [6.113, 7.791, 16.665], [4.435, 0.889, 18.732], [5.981, 1.526, 12.051], [3.489, 9.664, 19.27], [4.073, 6.669, 13.537], [5.968, 6.018, 13.846], [0.883, 7.972, 18.863], [0.604, 0.954, 22.414], [10.067, 0.956, 18.737], [7.323, 0.967, 21.033], [8.688, 2.681, 19.241], [5.279, 6.335, 18.829], [5.855, 0.962, 22.427], [3.555, 9.694, 14.773], [3.195, 6.2, 21.322], [8.474, 10.125, 19.103], [1.749, 9.702, 22.841], [9.483, 1.034, 16.85], [4.558, 6.203, 22.804], [0.668, 8.07, 16.885], [1.75, 6.199, 22.841], [0.798, 2.716, 18.416], [7.003, 6.215, 22.855], [1.753, 2.7, 22.84], [9.423, 4.295, 16.723], [4.608, 4.459, 20.839], [0.606, 7.952, 22.418], [4.604, 0.957, 20.842], [0.605, 4.452, 22.417], [9.768, 4.31, 18.691], [0.722, 9.911, 18.978], [4.561, 2.711, 22.796], [6.707, 4.442, 17.09], [2.259, 7.063, 16.21], [9.684, 6.42, 16.398], [5.093, 8.37, 13.907], [0.607, 0.353, 13.774], [2.638, 7.806, 14.359], [9.071, 2.694, 15.353], [9.851, 0.966, 20.83], [3.278, 2.741, 19.25], [9.855, 7.961, 20.834], [4.608, 7.952, 20.844], [9.808, 9.716, 22.788], [5.854, 4.462, 22.429], [8.441, 6.215, 21.322], [3.642, 8.675, 16.552], [7.326, 7.964, 21.037], [7.004, 2.713, 22.849], [7.0, 9.713, 22.846], [8.158, 5.618, 19.146], [6.334, 4.782, 19.003], [2.697, 7.152, 18.398], [2.077, 0.952, 21.026], [9.809, 6.21, 22.795], [0.796, 6.0, 15.426], [8.439, 2.716, 21.318], [3.194, 9.703, 21.324], [0.127, 6.093, 18.421], [4.604, 8.164, 18.273], [8.172, 6.411, 15.035], [9.852, 4.464, 20.833], [2.081, 7.95, 21.032], [7.325, 4.469, 21.038], [2.077, 4.451, 21.027], [7.674, 9.173, 15.041], [9.811, 2.712, 22.79], [5.856, 7.959, 22.431], [3.193, 2.704, 21.319], [8.722, 8.039, 17.37], [1.507, 1.905, 13.098], [10.252, 3.675, 14.06], [9.226, 1.027, 14.198], [6.7, 7.563, 15.013], [7.191, 1.874, 16.159], [7.375, 4.908, 13.264], [6.554, 0.724, 13.898], [1.716, 10.356, 15.229], [5.458, 0.018, 15.418], [7.752, 9.769, 17.111], [3.734, 5.644, 15.427], [7.521, 3.323, 14.139]]}, "structure_after_r2SCAN": {"cell_angstrom": [10.5, 10.5, 28.0], "elements": "Si O O O O Si O Si O O O O O O O O Si O O O O Si Si O Si Si Si Si O O O O O O O O O Si O O O Si Si O O O Si O Si Si Si Si O O Si O O O O O O O Si Si O O Si Si O Si O O Hf O O O Hf O O Hf O Hf Hf Hf O O O Hf Hf Hf O O O O O O O O O O O Hf O Hf Hf O O O Hf Hf O Hf O Hf O O O O O Hf Hf O O O O O Hf O O O O Hf Hf O Hf O O O O O O O Hf Hf O O O O Ti O Ti Pa O O Pa O O", "tags": "1111100110011010000000000111011101111111110010011001101101101011000000012121111111212112121212121221222211211111112122222122211122122111222212221111111111111", "positions_angstrom": [[1.27, 9.411, 11.357], [6.55, 4.444, 11.636], [7.571, 9.89, 12.515], [1.232, 7.849, 11.026], [4.27, 0.438, 10.264], [8.188, 0.898, 6.794], [1.486, 5.811, 5.145], [4.856, 1.868, 10.85], [1.073, 5.428, 12.267], [5.612, 6.841, 7.142], [10.018, 4.666, 8.404], [8.129, 3.308, 9.752], [4.92, 3.239, 15.716], [2.063, 1.444, 7.765], [8.778, 9.141, 10.249], [3.98, 1.221, 5.816], [5.26, 0.381, 6.387], [0.76, 6.857, 7.46], [5.217, 0.581, 7.988], [10.128, 4.132, 5.898], [8.543, 2.496, 7.121], [6.962, 6.324, 7.94], [1.515, 7.2, 6.054], [6.756, 0.891, 5.982], [4.861, 9.972, 9.096], [1.84, 6.34, 11.173], [9.407, 2.459, 10.316], [6.174, 3.08, 16.727], [9.312, 0.175, 5.82], [5.533, 2.9, 9.777], [10.23, 3.387, 11.333], [3.371, 6.481, 11.687], [3.102, 7.544, 6.268], [10.277, 9.799, 12.111], [3.616, 2.64, 11.548], [2.154, 9.866, 12.605], [6.237, 9.362, 9.7], [2.39, 2.805, 17.814], [1.427, 10.326, 10.019], [10.381, 1.776, 9.182], [6.519, 5.395, 9.211], [3.083, 2.322, 13.044], [1.259, 4.335, 5.858], [4.125, 8.691, 8.403], [1.648, 5.68, 9.706], [7.865, 5.227, 7.075], [2.407, 1.551, 6.135], [8.971, 5.414, 12.473], [10.302, 4.462, 12.566], [0.943, 5.465, 8.281], [9.067, 4.085, 7.153], [7.702, 9.154, 9.059], [3.02, 1.419, 17.266], [0.387, 9.993, 7.684], [8.769, 10.142, 11.505], [5.756, 2.639, 18.248], [1.448, 0.438, 5.439], [3.993, 1.139, 13.682], [3.171, 3.691, 13.939], [7.754, 7.709, 8.373], [8.778, 1.199, 11.119], [8.077, 10.421, 8.139], [6.69, 4.019, 10.078], [3.618, 4.14, 15.415], [0.643, 8.482, 5.501], [5.111, 9.277, 6.063], [0.287, 9.986, 6.061], [4.492, 8.036, 6.946], [2.027, 2.975, 5.401], [0.948, 0.635, 8.685], [1.867, 4.512, 7.361], [5.796, 10.103, 18.21], [8.469, 9.888, 21.24], [2.597, 3.971, 16.688], [4.588, 9.881, 22.727], [6.207, 8.017, 16.587], [4.428, 1.033, 18.658], [5.987, 1.549, 11.983], [3.474, 9.815, 19.191], [4.15, 6.847, 13.457], [6.063, 6.219, 13.75], [0.945, 8.142, 18.792], [0.635, 1.127, 22.337], [10.103, 1.121, 18.674], [7.354, 1.139, 20.957], [8.716, 2.858, 19.171], [5.348, 6.5, 18.734], [5.886, 1.134, 22.351], [3.556, 9.84, 14.718], [3.226, 6.372, 21.246], [8.508, 10.298, 19.043], [1.78, 9.874, 22.765], [9.448, 1.149, 16.816], [4.589, 6.376, 22.728], [0.765, 8.195, 16.819], [1.781, 6.372, 22.765], [0.823, 2.88, 18.302], [7.034, 6.388, 22.779], [1.784, 2.873, 22.764], [9.428, 4.469, 16.656], [4.639, 4.632, 20.763], [0.637, 8.125, 22.342], [4.635, 1.129, 20.765], [0.636, 4.624, 22.341], [9.807, 4.473, 18.611], [0.751, 10.078, 18.916], [4.592, 2.884, 22.72], [6.73, 4.563, 17.007], [2.323, 7.141, 16.148], [9.734, 6.601, 16.351], [5.142, 8.571, 13.817], [0.6, 0.468, 13.723], [2.693, 7.916, 14.313], [9.064, 2.828, 15.312], [9.882, 1.139, 20.754], [3.287, 2.909, 19.17], [9.886, 8.133, 20.758], [4.639, 8.124, 20.768], [9.839, 9.888, 22.712], [5.885, 4.634, 22.353], [8.472, 6.388, 21.246], [3.68, 8.79, 16.489], [7.357, 8.136, 20.96], [7.035, 2.885, 22.773], [7.031, 9.886, 22.77], [8.181, 5.779, 19.052], [6.375, 4.937, 18.918], [2.755, 7.258, 18.352], [2.108, 1.124, 20.949], [9.84, 6.382, 22.719], [0.836, 6.109, 15.387], [8.47, 2.889, 21.242], [3.225, 9.875, 21.248], [0.141, 6.27, 18.402], [4.626, 8.319, 18.21], [8.258, 6.673, 14.977], [9.883, 4.636, 20.757], [2.112, 8.123, 20.956], [7.356, 4.641, 20.962], [2.108, 4.624, 20.951], [7.693, 9.428, 14.986], [9.842, 2.884, 22.714], [5.888, 8.132, 22.355], [3.224, 2.876, 21.243], [8.814, 8.268, 17.28], [1.513, 1.988, 12.998], [10.267, 3.758, 14.022], [9.204, 1.159, 14.146], [6.782, 7.78, 14.921], [7.194, 1.988, 16.091], [7.362, 4.993, 13.157], [6.606, 0.798, 13.845], [1.726, 10.517, 15.177], [5.454, 0.181, 15.374], [7.736, 9.937, 17.094], [3.812, 5.756, 15.291], [7.522, 3.44, 14.086]]}, "run_times": ["melt and quench of 2 cells with the learned potential PET-MAD, 64 runs (157 atoms): 2,881 to 5,072 s each on 4 vCPUs (AMD EPYC, Intel Xeon).", "r²SCAN relaxation, 128 runs (157 atoms): 194 to 1,286 s each on 16 vCPUs (AMD EPYC, Intel Xeon).", "HSE06 single point, 4 runs (157 atoms): 409 to 692 s each on 16 vCPUs (AMD EPYC)."]}